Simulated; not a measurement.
{"formula": "BaTi2F10", "space_group": "C2/c", "property": "point defect", "of": {"defect": "interstitial Ti"}, "method": {"name": "r²SCAN supercell at one k-point, searched from several starting structures in PBEsol, corrected for its size, and set against HSE06's band edges", "program": "VASP 6.6.1, with our DFT code for the band edges and the permittivity, and pydefect 0.10.1 for the correction"}, "notes": ["Charges from +4 to 0 were calculated, in a supercell of 78 atoms whose images lie 10.9 Å apart. There, at one mean-value k-point, away from Γ, VASP relaxed 17 defect structures with PBEsol, and then, with r²SCAN, the best at each charge that the defect held. A relaxation stops, often at its first step in the second functional, once it is predicted to gain under 4 meV more in the first or 8 meV in the second, and that gain is counted. One that runs out of steps may have up to 50 meV left. The size correction (after Kumagai and Oba) uses a static permittivity of 9.0 to 12.4 by axis.", "Each charge's spin was chosen at a k-point that splits degenerate levels, and in PBEsol unless another came close there, so a higher one may be the true one. Only its likeliest places were calculated, so a lower one may have been missed. Only the nearest neighbours are listed, so longer bonds may be left out.", "The remaining notes are on the crystal's structure and ground state.", "The gap of a halide in r²SCAN is typically 25 to 35% too narrow, by our tests."], "caution": "Some of these results are doubtful; see the notes after them.", "structure": {"cell": {"a": 6.016, "b": 14.763, "c": 8.387, "beta": 107.08}, "sites": [["Ba", "4e", 0, 0.0763, 0.25], ["Ti", "8f", 0.1936, 0.343, 0.1061], ["F", "4e", 0, 0.294, 0.25], ["F", "4e", 0, 0.8026, 0.25], ["F", "8f", 0.0814, 0.3607, 0.552], ["F", "8f", 0.1621, 0.208, 0.0757], ["F", "8f", 0.1835, 0.059, 0.9854], ["F", "8f", 0.2258, 0.4294, 0.2674]], "relaxed_in": "r²SCAN", "starting_structure": "a guess, made by putting other elements into another crystal's structure, and relaxing or resizing it with learned potentials"}, "values": {"stable_charges": null, "transition_levels": null, "formation_energy_with_fermi_level_at_valence_band_top_eV": null, "formation_energy_with_fermi_level_in_mid_gap_eV": null}, "ground_state": {"method": "r²SCAN", "program": "our DFT code", "energy_above_hull_meV_per_atom": 32, "magnetic_order": "none"}, "notes_on_the_results": {"notes": ["The band edges are HSE06's, by our DFT code, 6.2 eV apart. Aligned by the mean electrostatic potential, HSE06's valence-band top lies 1.04 eV below r²SCAN's, and its conduction-band bottom 0.63 eV above r²SCAN's, whose gap is 4.53 eV with the supercell's settings. Unless it is said below, a deep level stays put while those edges move, so its depth changes by that edge's shift.", "The defect's levels aren't settled, since at a charge of +4 the whole cell rearranged. Started from the same rearrangement, the perfect supercell gains nothing that matters in PBEsol, so the rearrangement is the defect's own, and reaches too far for this cell.", "The study goes on without counting those runs of the defect, so none of the numbers below is settled. As the Fermi level rises through the gap, the defect's charge goes from +4 to +3, then +2, then +1, then 0. (+4/+3) lies 3.28 eV above the valence-band top and 2.92 eV below the conduction-band bottom. (+3/+2) lies 4.51 eV above the valence-band top and 1.69 eV below the conduction-band bottom. (+2/+1) lies 4.85 eV above the valence-band top and 1.35 eV below the conduction-band bottom. (+1/0) lies 5.19 eV above the valence-band top and 1.01 eV below the conduction-band bottom.", "At a charge of +4, it has 6 F at 1.81 to 1.91 Å. At a charge of +3, with one unpaired electron and 91% of the atoms' spin on one Ti, it has 6 F at 1.94 to 2.00 Å. At a charge of +2, with two unpaired electrons and 92% of the atoms' spin on three Ti, it has 6 F at 1.95 to 1.99 Å. At a charge of +1, with three unpaired electrons and 78% of the atoms' spin on three Ti, it has 6 F at 1.96 to 1.99 Å. At a charge of 0, with four unpaired electrons and 82% of the atoms' spin on five Ti, it has 6 F at 1.95 to 1.99 Å.", "Formation energy, not settled: −3.32 eV with the Fermi level in mid-gap (−15.72 eV at the valence-band top and 2.11 eV at the conduction-band bottom), under the conditions of growth that favour the defect most, with a chemical potential, counted from the element at 0 K, of −4.06 eV for Ti, in equilibrium with solid TiF₄ from the Materials Project and solid TiF₃ from the Materials Project. Under the conditions that favour it least, it costs 9.69 eV more. Where the energy is below zero, the defect would form until it had moved the Fermi level. These energies put the crystal 32 meV per atom above its competing phases of other formulas, so it is taken as level with them, which narrows the chemical potentials' range or fixes them.", "At a charge of +3 the defect can capture a hole from the valence-band top, which frees 3.28 eV. Its luminescence isn't settled, since its levels aren't, so these numbers are only for information. The atoms then move, by 3.1 amu^½ Å in mass-weighted distance, and give 1.49 eV to phonons, so the emission peaks at 1.79 eV. Of that relaxation, 0.44 eV is the correction for the cell's size, mostly for the ions' polarisation beyond it. The motion and its forces are only those within the cell. By the forces that set off that motion, the phonons' mean energy is 62 meV, and so the Huang–Rhys factor is 24. That makes the band 0.72 eV wide at half its height in the cold, and 0.78 eV at 300 K. The two states' parabolas cross 0.54 eV up, which is the classical barrier to capture without light. Any error in HSE06's gap passes into these energies.", "At a charge of +4 and +2 at least one starting structure didn't settle, or rearranged the whole cell, and is left out. Where Ti has a partly filled d or f shell, its levels are less sure, since r²SCAN misplaces such a shell. No run was made at a negative charge, since the search stops where PBEsol shows no level of the defect's own for more electrons, so such a state isn't ruled out.", "These further numbers aren't settled. Another state at a charge of +4 isn't counted, since the whole cell rearranged. If it is counted, then by r²SCAN's own states, at +4, +3, +2, +1 and 0, (+4/+3) lies 2.08 eV below the conduction-band bottom. The formation energy in mid-gap is then −4.16 eV, under the conditions of growth that favour the defect most."], "on_the_method": {"known_error": "This sort of defect wasn't checked systematically, but donors' levels deeper than 0.1 eV were 0.4 eV from measured ones on average, and anion vacancies' 0.6 eV; formation energies were 0.5 eV off for Schottky and Frenkel pairs, nearly all in halides, and a like calculation of neutral oxygen vacancies was 0.8 eV off."}}, "run_times": {"this_property": ["Our DFT code, r²SCAN single point (26 atoms, 40 k-points): 16 s on 4 vCPUs (Intel Xeon).", "Our DFT code, HSE06 single point with band energies (26 atoms, 20 k-points, bands at 2 k-points): 2.2 min on 16 vCPUs (Intel Xeon).", "Our DFT code, r²SCAN single point with band energies (26 atoms, 60 k-points, bands at 4 k-points): 6 s on 16 vCPUs (AMD EPYC).", "Our DFT code, r²SCAN DFPT Γ-point phonons, permittivity and Born charges with their ground state (26 atoms, 40 k-points, further k-points of its own for the field's response): 66 s on 16 vCPUs (AMD EPYC).", "pydefect, finite-size charge corrections, 20 runs: 2 to 4 s each on 4 vCPUs (Intel Xeon), summing to 60 s.", "Its runs, timed or not, include those on the perfect crystal, and any on an element, but not those behind its hull of competing phases."]}}